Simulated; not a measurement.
{"formula": "Sr3Ce2HfN6", "space_group": "C2/m", "property": "Bader charges", "method": {"name": "r²SCAN, with Bader's analysis of the density", "program": "our DFT code", "known_error": "In our tests on over 100 crystals, our DFT code's and VASP's mean charges of an element differed by 0.01 e in the median, and by about 0.3 e at most, in perchlorates, where our DFT code's match a calculation with all the electrons."}, "notes": ["A Bader charge is not an oxidation state: in a salt it's usually smaller, and in an alloy it also counts how the atoms share the space.", "Our own script averages the atoms' charges, and gives any maximum of the density on a bond between two like atoms of a non-metal or metalloid to those atoms.", "The values leave out spin–orbit coupling.", "The remaining notes are on the crystal's structure and ground state.", "The gap in r²SCAN is typically 20 to 30% too narrow, by our tests."], "structure": {"cell": {"a": 6.126, "b": 10.614, "c": 6.29, "beta": 108.91}, "sites": [["Sr", "2a", 0, 0, 0], ["Sr", "4g", 0, 0.3363, 0], ["Ce", "4h", 0, 0.1669, 0.5], ["Hf", "2d", 0, 0.5, 0.5], ["N", "4i", 0.2512, 0, 0.7035], ["N", "8j", 0.2262, 0.3418, 0.704]], "relaxed_in": "r²SCAN", "starting_structure": "a calculated one from the Alexandria database"}, "values": {"mean_charges_e": {"Sr": 1.42, "Ce": 1.99, "Hf": 2.35, "N": -1.77}, "mean_basin_volumes_Å3": {"Sr": 17.1, "Ce": 16.8, "Hf": 11.6, "N": 16.2}}, "ground_state": {"method": "r²SCAN", "program": "our DFT code", "energy_above_hull_meV_per_atom": 21, "magnetic_order": "none"}, "run_times": {"this_property": ["Our DFT code, r²SCAN single point with Bader charges (12 atoms, 200 k-points): 76 s on 4 vCPUs (Intel Xeon)."]}}